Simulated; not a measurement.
{"formula": "Bi2Se3", "space_group": "C2/m", "property": "self-trapping of a carrier as a small polaron", "of": {"carrier": "hole"}, "method": {"name": "r²SCAN+rVV10 supercell at one k-point, searched from several distortions in PBEsol, with the carrier's self-interaction avoided by taking its energy from an orbital of the distorted, neutral cell and its forces from a run with a twentieth of it", "program": "VASP 6.6.1, with our DFT code for the permittivities", "known_error": "In 34 cases in oxides and halides, of which only three were free holes, it agreed with measurement on whether a carrier traps itself."}, "notes": ["A starting distortion around a single atom was calculated for Se and Bi.", "Only a few of the crystal's bonds and sites were distorted, so a trap elsewhere isn't ruled out.", "The values leave out spin–orbit coupling.", "The remaining notes are on the crystal's structure and ground state.", "The ground state's two gaps alone don't show whether spin–orbit coupling has inverted the bands.", "Without spin–orbit coupling, the gap in r²SCAN+rVV10 of a compound of Pb, Bi or Po can be far wider than the real one, as it is in PbTe and Bi₂Te₃.", "With spin–orbit coupling a gap in r²SCAN+rVV10 is usually too narrow, unless the bands are inverted, so it needn't be nearer the real one than the gap without."], "values": {"trapping_energy_eV": 0.0}, "structure": {"cell": {"a": 14.923, "b": 4.044, "c": 9.557, "beta": 93.8}, "sites": [["Bi", "4i", 0.0217, 0, 0.2916], ["Bi", "4i", 0.2331, 0, 0.6989], ["Se", "4i", 0.1705, 0, 0.1391], ["Se", "4i", 0.3597, 0, 0.5049], ["Se", "4i", 0.4323, 0, 0.1439]], "relaxed_in": "r²SCAN+rVV10", "starting_structure": "a calculated one from the Materials Cloud three-dimensional crystals database, as copied in the data set Massive Atomic Diversity"}, "ground_state": {"method": "r²SCAN+rVV10", "program": "our DFT code", "energy_above_hull_meV_per_atom": 62, "magnetic_order": "none"}, "notes_on_the_results": {"notes": ["The supercell has 50 atoms, and its images lie 9.6 Å apart. In that cell, at one mean-value k-point, away from Γ, VASP relaxed six starting distortions with PBEsol, in which none bound the hole, and then the likeliest of them with r²SCAN+rVV10. In r²SCAN+rVV10, at that k-point, the undistorted cell's highest filled orbital is 88% on Se and 12% on Bi, counting only what lies within spheres about the atoms.", "No self-trapped hole was found. From the likeliest starting structure it spread too far to count as localised in both functionals, even when the forces that it exerts on the atoms were artificially increased. So the trapping energy is given as 0. A large polaron, wider than the cell, isn't ruled out.", "The remaining notes are on the crystal's structure and ground state.", "The crystal lies 62 meV per atom above another structure of this formula, a measured one (COD 9011965) in space group R-3m."]}, "run_times": {"this_property": ["Our DFT code, r²SCAN single point, 2 runs (10 atoms): 9 s (40 k-points) and 14 s (144 k-points) on 4 vCPUs (AMD EPYC).", "Our DFT code, r²SCAN single point with band energies (10 atoms, 96 k-points, bands at 140 k-points): 14 s on 16 vCPUs (AMD EPYC).", "Our DFT code, r²SCAN single point with band energies, 4 runs (10 atoms, 96 k-points): from 16 s (bands at 10 k-points) to 21 s (bands at 39 k-points) on 4 vCPUs (AMD EPYC), summing to 72 s.", "Our DFT code, r²SCAN DFPT Γ-point phonons, permittivity and Born charges with their ground state (10 atoms, 144 k-points, further k-points of its own for the field's response): 2.1 min on 16 vCPUs (AMD EPYC)."]}}